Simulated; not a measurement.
{"formula": "Cs2LaPuO6", "space_group": "Fm-3m", "property": "relaxed structure and formation energy", "method": {"name": "r²SCAN+U (U = 1 eV on Pu)", "program": "dft", "known_error": "On 18 oxides and halides of Np and Pu in our tests, each left out of the fit of its elements' energies, it missed measured formation enthalpies by 0.04 eV per atom on average, but, partly against estimated enthalpies, it put some halides 0.05 to 0.27 too low."}, "notes": ["A learned potential took the relaxation's first steps, and DFT finished it. No distortion of lower symmetry was looked for, except any that an order of spins or orbitals brings, so the crystal may be unstable against one.", "The values with spin–orbit coupling rest on a further run, with no atom moved and the spins started along c. All the others leave it out.", "The hull is built from a list of measured and predicted phases of these elements, in the same method. Most of those were relaxed by a learned potential and then loosely by DFT, which in a few left the potential's cell as it was.", "The energies of the metals with a U, and of O₂, F₂ and Cl₂, each have a shift that is fitted to measured formation enthalpies.", "The density takes Pu's mass number as 244.", "The formation energy is relative to bcc Cs, double hcp La, Pu's fitted energy and O₂'s fitted energy.", "Our list of phases has no other structure of this formula, so none was compared.", "The moments on plutonium are the spins alone, without the orbital moment, which opposes the spin and is usually as large or larger. The real moments on plutonium, and their order, may be quite different, or they may vanish.", "Plutonium has no stable isotope, so this crystal is radioactive.", "Its gap is called direct or indirect in the zone of the magnetic cell, which is twice as large as the crystal's primitive cell and folds its bands.", "The formation energy isn't corrected for spin–orbit coupling.", "In our tests on NpO₂ and PuO₂, the gap in r²SCAN+U was 0.9 to 1.4 eV too narrow (against the measured gaps in McCleskey et al., J. Appl. Phys. 113, 013515, 2013).", "With spin–orbit coupling a gap in r²SCAN+U is usually too narrow, so it needn't be nearer the real one than the gap without.", "r²SCAN+U can choose the wrong magnetic order, or give one to a crystal that really has none."], "caution": "Some of these results are doubtful; see the notes after them.", "structure": {"cell": {"a": 8.935}, "sites": [["Cs", "8c", 0.25, 0.25, 0.25], ["La", "4a", 0, 0, 0], ["Pu", "4b", 0.5, 0.5, 0.5], ["O", "24e", 0.2738, 0, 0]], "relaxed_in": "r²SCAN+U (U = 1 eV on Pu)", "before_relaxation": {"source": "a calculated one from the Alexandria database", "space_group": "Fm-3m", "cell": {"a": 9.003}, "sites": [["Cs", "8c", 0.25, 0.25, 0.25], ["La", "4a", 0, 0, 0], ["Pu", "4b", 0.5, 0.5, 0.5], ["O", "24e", 0.2733, 0, 0]]}}, "values": {"formation_energy_eV_per_atom": -2.648, "energy_above_hull_meV_per_atom": 30, "band_gap_eV": 2.05, "gap_is_direct": false, "least_direct_gap_eV": 2.06, "density_g_per_cm3": 6.94, "volume_Å3_per_atom": 17.83, "magnetic_order": "antiferromagnetic", "kind_of_order_is_decided_in_this_method": true, "net_moment_μB_per_formula_unit": 0.0, "band_gap_with_spin_orbit_eV": 1.54, "dimensions_of_bonding": 3, "is_polar": false, "nearest_neighbours_Å": {"Pu–O": 2.02, "La–O": 2.45, "Cs–O": 3.17}, "neighbours": {"Cs": "12 O at 3.17 Å [CsO₁₂ cuboctahedron]", "La": "6 O at 2.45 Å [LaO₆ octahedron]", "Pu": "6 O at 2.02 Å [PuO₆ octahedron]", "O": "1 Pu at 2.02 Å, 1 La at 2.45 Å and 4 Cs at 3.17 Å"}, "shortest_distances_of_other_pairs_Å": {"Cs–La": 3.87, "Cs–Pu": 3.87}, "lowest_mixture_of_other_formulas": [{"formula": "Cs2PuO4", "space_group": "I4/mmm", "share_of_atoms": 0.583, "formation_energy_eV_per_atom": -2.437, "structure_is_from": "the Materials Project"}, {"formula": "La6PuO12", "space_group": "R-3", "share_of_atoms": 0.317, "formation_energy_eV_per_atom": -3.635, "structure_is_by_analogy": true}, {"formula": "CsO2", "space_group": "C2/c", "share_of_atoms": 0.1, "formation_energy_eV_per_atom": -1.056, "structure_is_from": "our own calculations"}], "energy_above_that_mixture_meV_per_atom": 30}, "notes_on_the_results": {"notes": ["Through its 6 O, La shares corners with 6 Pu. Through its 6 O, Pu shares corners with 6 La. That count leaves out Cs.", "Occupations of the f shells' natural orbitals, out of 1 for each spin, with U = 1 eV on Pu: Pu, majority 0.99, 0.51 × 3, 0.23 × 3 and minority 0.35 × 3, 0.20 × 3, 0.00. These 5f orbitals are found without spin–orbit coupling, which would mix them, so the real states are combinations of them.", "The electrons with a U may settle in several states, and this is the lowest that a search found in this cell."]}, "run_times": {"relaxation_and_ground_state": ["The learned potential PET-OMat, first guess at the structure, which DFT may not use (10 atoms): 9 s on 4 vCPUs (AMD EPYC).", "r²SCAN+U single point, 10 runs: from 6 s (10 atoms, 4×4×4 k-mesh, light settings) to 52 s (20 atoms, 32 k-points, spin-polarised, light settings) on 4 vCPUs (Intel Xeon), summing to 4.8 min.", "r²SCAN+U single point (20 atoms, 108 k-points, spin-polarised): 11 s on 16 vCPUs (AMD EPYC).", "r²SCAN+U search for the lowest filling of the orbitals, 2 runs (16 k-points, spin-polarised, light settings): 27 s (20 atoms) and 37 s (10 atoms) on 4 vCPUs (Intel Xeon).", "r²SCAN+U relaxation (10 atoms, 4×4×4 k-mesh, spin-polarised, 4 steps): 35 s on 4 vCPUs (Intel Xeon).", "r²SCAN+U single point with band energies, 2 runs (20 atoms, 108 k-points, spin-polarised): 10 s (bands at 19 k-points) and 16 s (bands at 39 k-points) on 16 vCPUs (AMD EPYC).", "r²SCAN+U single point with band energies (20 atoms, 25 k-points, bands at 7 k-points, spin-polarised): 47 s on 4 vCPUs (Intel Xeon).", "r²SCAN+U+SOC single point with band energies, 2 runs (20 atoms, 25 k-points): 2.2 min (bands at 7 k-points) and 4.9 min (with a search for the band edges over many further k-points) on 16 vCPUs.", "Together these used 2.6 vCPU-hours."]}}